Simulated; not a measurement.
{"material": "amorphous Ta₀.₇Zr₀.₃O₂.₃₅ on Ge", "family": "amorphous insulators on silicon, germanium and other cubic channels", "design": {"channel": "Ge", "host": "Ta", "guest": "Zr", "share": 0.3, "nitrogen": 0}, "what": "one cell of amorphous Ta₀.₇Zr₀.₃O₂.₃₅", "formula": "Ta20Zr9O68", "method": "Quenched from the melt with the learned potential PET-MAD, which also gave the vibrations, and relaxed with its cell in r²SCAN (our DFT code). The gap with vibrations is from one snapshot, so its difference from the gap at rest is noisy. A gap is at Γ. It passes over one filled level for every 20 anions, and up to as many empty ones that are spread over fewer than ten atoms. The optical permittivity is from r²SCAN in VASP.", "check_against_measurements": {"summary": "This method failed its check, against internal photoemission from one group on 12 channels and photoemission from seven groups on silicon. Between channels, a change in the insulator's conduction edge over the channel's valence edge was 0.68 eV off (root mean square), where 0.5 was allowed and predicting no change gives 0.70. A change of insulator was 0.69 eV off for electrons, against 0.64, and 0.87 for holes, against 0.92. Without silica, both were about twice as far off as predicting no change. Against internal photoemission, the conduction edges of insulators other than silica lay 0.5 eV too low on silicon, on average, and 0.5 eV too high on germanium. Barriers for holes were 0.7 eV too high on average, and Al₂O₃'s and HfO₂'s on silicon 0.9 to 2.3 eV too high. Nine of the alloy channels weren't compared, SiGe among them. The channel's gap, which the barrier for electrons subtracts, is unchecked, as are the density, the permittivity and the bonds.", "properties": {}}, "caveats": ["By our own rule, a cell is partly crystallised if its cations' strongest Bragg peak is over half a perfect crystal's. Glassy ones have 0.15 to 0.4 of it, and some lie between.", "The hybrid's gaps of these glasses can miss those of real films by about 2 eV either way. Silica's is 9.9 eV against a measured 8.9 (Afanas'ev and Stesmans, 2000)."], "quench_ps": 14.4, "partly_crystallised": false, "density_g_cm3": 6.739, "optical_permittivity_zz": 4.239, "gap_ev": {"r2scan": 4.125, "hse06": 5.197, "dielectric_dependent_pbe0": 5.834, "dielectric_dependent_pbe0_with_vibrations": 5.458}, "cations": {"Ta": {"anions_around": 5.85, "median_bond_angstrom": 1.977}, "Zr": {"anions_around": 6.333, "median_bond_angstrom": 2.135}}, "largest_force_left_ev_angstrom": 0.045, "structure_from_learned_potential": {"lattice_angstrom": [[11.151, 0.0, 0.0], [0.0, 11.151, 0.0], [0.0, 0.0, 11.151]], "sites_fractional": [["O", 0.6245, 0.9128, 0.7126], ["Ta", 0.1176, 0.7773, 0.1931], ["O", 0.6383, 0.1588, 0.7161], ["O", 0.7188, 0.5747, 0.0074], ["Ta", 0.0658, 0.6914, 0.8846], ["O", 0.9653, 0.5618, 0.7917], ["O", 0.4546, 0.2907, 0.6135], ["O", 0.1459, 0.4564, 0.5858], ["O", 0.541, 0.1989, 0.3797], ["O", 0.2125, 0.5879, 0.3525], ["O", 0.6711, 0.5051, 0.7765], ["O", 0.5862, 0.7933, 0.9627], ["O", 0.4632, 0.0926, 0.1691], ["O", 0.9554, 0.4232, 0.12], ["Ta", 0.5368, 0.0421, 0.6547], ["Ta", 0.6285, 0.6424, 0.3129], ["O", 0.6635, 0.3572, 0.5589], ["O", 0.5428, 0.6722, 0.1681], ["Ta", 0.2222, 0.0689, 0.4945], ["O", 0.7914, 0.597, 0.5913], ["O", 0.8054, 0.2961, 0.3777], ["O", 0.4464, 0.629, 0.3662], ["Zr", 0.3467, 0.4995, 0.2504], ["Ta", 0.443, 0.0509, 0.0089], ["Ta", 0.5218, 0.3516, 0.4386], ["O", 0.7876, 0.3238, 0.7932], ["O", 0.3254, 0.1663, 0.9682], ["O", 0.3489, 0.5323, 0.072], ["O", 0.2998, 0.7229, 0.2007], ["O", 0.3759, 0.9008, 0.0265], ["O", 0.2151, 0.3773, 0.228], ["O", 0.7688, 0.5325, 0.2854], ["Zr", 0.8658, 0.5819, 0.1269], ["Ta", 0.8392, 0.4893, 0.7184], ["O", 0.4789, 0.3636, 0.8682], ["O", 0.7511, 0.744, 0.8058], ["Zr", 0.702, 0.7643, 0.6099], ["O", 0.5498, 0.6826, 0.6935], ["O", 0.3122, 0.7902, 0.7874], ["Zr", 0.5919, 0.3366, 0.7385], ["O", 0.0142, 0.7083, 0.5134], ["O", 0.1466, 0.7738, 0.0202], ["O", 0.3244, 0.0773, 0.3699], ["O", 0.8354, 0.0387, 0.8212], ["O", 0.1797, 0.8301, 0.3545], ["Zr", 0.0115, 0.8637, 0.5885], ["O", 0.1953, 0.5879, 0.8611], ["O", 0.0762, 0.1775, 0.0462], ["O", 0.4295, 0.8778, 0.3348], ["O", 0.6224, 0.5076, 0.4295], ["Zr", 0.4157, 0.7211, 0.0554], ["Ta", 0.0811, 0.317, 0.1513], ["Zr", 0.3286, 0.4633, 0.9017], ["O", 0.3563, 0.4072, 0.4555], ["O", 0.0316, 0.228, 0.2852], ["O", 0.8054, 0.9335, 0.0461], ["O", 0.4943, 0.4059, 0.2742], ["Ta", 0.8086, 0.9049, 0.207], ["Zr", 0.9215, 0.1519, 0.4047], ["O", 0.1776, 0.0394, 0.8414], ["Ta", 0.7952, 0.4425, 0.4485], ["O", 0.603, 0.0492, 0.9569], ["Ta", 0.2874, 0.3636, 0.6154], ["Ta", 0.6315, 0.6444, 0.8836], ["O", 0.7717, 0.7395, 0.2184], ["Ta", 0.0978, 0.569, 0.471], ["Ta", 0.1683, 0.2121, 0.9071], ["O", 0.1895, 0.9293, 0.6081], ["Ta", 0.2837, 0.9546, 0.7525], ["Ta", 0.5089, 0.0286, 0.3242], ["Ta", 0.8719, 0.1804, 0.7464], ["O", 0.3584, 0.0536, 0.6163], ["O", 0.6427, 0.9578, 0.2484], ["O", 0.2532, 0.3139, 0.7792], ["O", 0.8415, 0.0264, 0.3245], ["Ta", 0.3299, 0.7525, 0.3992], ["O", 0.4325, 0.0139, 0.8105], ["O", 0.3615, 0.5088, 0.6964], ["Zr", 0.712, 0.9206, 0.8932], ["O", 0.2512, 0.6698, 0.5513], ["O", 0.0455, 0.8064, 0.7615], ["O", 0.6576, 0.7531, 0.4332], ["O", 0.4147, 0.8031, 0.5516], ["Ta", 0.3803, 0.6831, 0.6729], ["O", 0.2009, 0.2239, 0.5499], ["O", 0.0246, 0.2189, 0.8011], ["O", 0.9641, 0.4922, 0.4072], ["O", 0.4552, 0.6167, 0.8983], ["O", 0.8838, 0.1464, 0.5867], ["O", 0.8392, 0.8764, 0.5931], ["O", 0.5699, 0.0118, 0.4962], ["O", 0.8957, 0.3933, 0.5959], ["O", 0.9859, 0.8838, 0.2017], ["O", 0.0252, 0.6461, 0.2134], ["O", 0.9368, 0.6755, 0.9915], ["O", 0.0561, 0.0276, 0.4645], ["O", 0.1817, 0.3651, 0.9898]]}, "structure_after_r2scan": {"lattice_angstrom": [[10.762, 0.096, 0.045], [0.096, 11.573, -0.212], [0.045, -0.212, 10.941]], "sites_fractional": [["O", 0.6296, 0.9243, 0.7008], ["Ta", 0.117, 0.7752, 0.203], ["O", 0.6607, 0.1635, 0.7339], ["O", 0.7197, 0.588, 0.0008], ["Ta", 0.0778, 0.6893, 0.875], ["O", 0.9711, 0.5608, 0.7979], ["O", 0.4519, 0.2298, 0.6674], ["O", 0.1642, 0.4257, 0.5762], ["O", 0.5634, 0.1908, 0.3579], ["O", 0.2232, 0.5972, 0.3511], ["O", 0.6723, 0.5106, 0.7757], ["O", 0.5708, 0.796, 0.9587], ["O", 0.4675, 0.0875, 0.1716], ["O", 0.9603, 0.4412, 0.0998], ["Ta", 0.5275, 0.0654, 0.6649], ["Ta", 0.6275, 0.6492, 0.3027], ["O", 0.6308, 0.3652, 0.5698], ["O", 0.5212, 0.66, 0.1624], ["Ta", 0.2099, 0.0707, 0.4875], ["O", 0.789, 0.5938, 0.5867], ["O", 0.7712, 0.3216, 0.3778], ["O", 0.4484, 0.6378, 0.3751], ["Zr", 0.3584, 0.518, 0.2362], ["Ta", 0.4385, 0.0478, 0.0097], ["Ta", 0.5612, 0.3469, 0.4046], ["O", 0.7973, 0.3325, 0.7838], ["O", 0.3294, 0.167, 0.9698], ["O", 0.3214, 0.5545, 0.0654], ["O", 0.2997, 0.7554, 0.222], ["O", 0.3615, 0.9102, 0.0398], ["O", 0.2219, 0.3963, 0.2339], ["O", 0.781, 0.5477, 0.2734], ["Zr", 0.8697, 0.5941, 0.1134], ["Ta", 0.8431, 0.4886, 0.7153], ["O", 0.4905, 0.3677, 0.8987], ["O", 0.7499, 0.7487, 0.7982], ["Zr", 0.6975, 0.7717, 0.6077], ["O", 0.5384, 0.6863, 0.6905], ["O", 0.3108, 0.7907, 0.8235], ["Zr", 0.5955, 0.339, 0.749], ["O", 0.0284, 0.6559, 0.5594], ["O", 0.1701, 0.7512, 0.0272], ["O", 0.3259, 0.0825, 0.3637], ["O", 0.8443, 0.0266, 0.8091], ["O", 0.1496, 0.811, 0.4008], ["Zr", 0.0293, 0.8266, 0.5685], ["O", 0.2174, 0.5893, 0.8247], ["O", 0.077, 0.1914, 0.0525], ["O", 0.4175, 0.8828, 0.3858], ["O", 0.633, 0.5177, 0.4195], ["Zr", 0.389, 0.7367, 0.0442], ["Ta", 0.0846, 0.3379, 0.1487], ["Zr", 0.3298, 0.4507, 0.904], ["O", 0.3978, 0.3611, 0.4698], ["O", 0.0105, 0.2644, 0.2811], ["O", 0.8051, 0.9252, 0.0422], ["O", 0.5067, 0.4165, 0.2553], ["Ta", 0.8007, 0.9087, 0.2048], ["Zr", 0.9061, 0.1703, 0.3871], ["O", 0.1827, 0.0379, 0.8409], ["Ta", 0.8113, 0.4701, 0.4381], ["O", 0.6044, 0.0461, 0.9526], ["Ta", 0.3098, 0.3383, 0.623], ["Ta", 0.6273, 0.6543, 0.8788], ["O", 0.764, 0.7445, 0.2134], ["Ta", 0.1201, 0.5431, 0.4754], ["Ta", 0.1642, 0.2033, 0.9033], ["O", 0.1457, 0.9594, 0.6106], ["Ta", 0.2778, 0.9362, 0.7406], ["Ta", 0.502, 0.0317, 0.3338], ["Ta", 0.8574, 0.1708, 0.739], ["O", 0.3522, 0.0312, 0.6079], ["O", 0.627, 0.9355, 0.2561], ["O", 0.2486, 0.3096, 0.7872], ["O", 0.8237, 0.0562, 0.288], ["Ta", 0.3273, 0.7533, 0.4239], ["O", 0.4259, 0.0024, 0.8084], ["O", 0.3899, 0.4741, 0.7048], ["Zr", 0.715, 0.9235, 0.8803], ["O", 0.2742, 0.625, 0.5634], ["O", 0.0623, 0.8006, 0.758], ["O", 0.6484, 0.7553, 0.4334], ["O", 0.3475, 0.808, 0.6036], ["Ta", 0.3657, 0.6611, 0.7105], ["O", 0.2025, 0.2138, 0.5603], ["O", 0.0153, 0.2096, 0.8018], ["O", 0.9804, 0.4916, 0.3843], ["O", 0.4488, 0.6148, 0.8888], ["O", 0.8778, 0.1522, 0.5746], ["O", 0.8542, 0.8515, 0.5608], ["O", 0.5707, 0.0358, 0.5041], ["O", 0.9009, 0.4015, 0.5794], ["O", 0.9844, 0.882, 0.2159], ["O", 0.027, 0.6488, 0.2148], ["O", 0.9463, 0.6975, 0.987], ["O", 0.0555, 0.0622, 0.4128], ["O", 0.1855, 0.3636, 0.9916]]}, "run_times": ["r²SCAN and HSE06 on the channel's crystal in our DFT code (8 atoms): 44 s on 16 vCPUs (Intel Xeon).", "melt, quench and vibrations of the glass with PET-MAD, 6 runs (97 atoms): 1,960 to 2,048 s each on 4 vCPUs (AMD EPYC).", "r²SCAN relaxation of the glass in our DFT code, 6 runs (97 atoms): 258 to 1,275 s each on 16 vCPUs (AMD EPYC, Intel Xeon).", "levels of the glass in our DFT code, once with HSE06 and twice with dielectric-dependent PBE0, 6 runs (97 atoms): 197 to 772 s each on 16 vCPUs (AMD EPYC, Intel Xeon).", "melt and quench of the insulator on the channel with PET-MAD, 10 runs (228 atoms): 1,030 to 2,503 s each on 16 vCPUs (AMD EPYC).", "r²SCAN relaxation of the stack in our DFT code, 10 runs (228 atoms): 184 to 448 s each on 16 vCPUs (AMD EPYC, Intel Xeon)."]}